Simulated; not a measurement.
{"formula": "MoNi14Pt", "space_group": "Amm2", "property": "magnetic ground state among collinear orders", "method": {"name": "r²SCAN", "program": "dft", "known_error": "On metals of V to Ni other than oxides and halides in our tests, it told rightly whether a magnet has a net moment or is an antiferromagnet in 82 of 96, made strong magnets' net moments 14% too large on average, and gave moments to 13 of 22 that have no magnetic order. Its competing phases and elements may have used any of our builds. Put on one zero, their energies agreed within 0.13 meV per atom in nine of ten, but about one magnetic run in fifty ended in another state."}, "notes": ["The moments are spins alone, and a site's is that within a sphere whose radius is about 0.4 of its atom's shortest bond.", "A label such as Ni1 counts that element's sites, in the structure's order.", "The values with spin–orbit coupling rest on a further run, with no atom moved and the spins started along c. All the others leave it out.", "Moments that are too large can reverse the polarisation's sign, as they do in iron.", "In our tests r²SCAN made most magnetic metals' net moments too large, a few by over half. A weak moment can be several times too large, and even a large one may not be real."], "caution": "Some of these results are doubtful; see the notes after them.", "structure": {"cell": {"a": 8.197, "b": 5.072, "c": 8.664}, "sites": [["Mo", "2a", 0, 0, 0], ["Ni", "2b", 0.5, 0, 0.1617], ["Ni", "2b", 0.5, 0, 0.6621], ["Ni", "4c", 0.2537, 0, 0.8299], ["Ni", "4c", 0.2566, 0, 0.328], ["Ni", "4d", 0, 0.2481, 0.7488], ["Ni", "4e", 0.5, 0.2487, 0.9122], ["Ni", "8f", 0.2576, 0.2459, 0.0816], ["Pt", "2a", 0, 0, 0.5002]], "relaxed_in": "r²SCAN", "starting_structure": "a calculated one from the Alexandria database"}, "values": {"magnetic_order": "ferromagnetic", "kind_of_order_is_decided_in_this_method": true, "net_moment_μB_per_formula_unit": 8.66, "magnetisation_T": 0.56, "site_moments_μB": {"Mo": -0.08, "Ni1": 0.8, "Ni2": 0.79, "Ni3": 0.65, "Ni4": 0.96, "Ni5": 0.28, "Ni6": 0.81, "Ni7": 0.62, "Pt": 0.13}, "spin_polarisation_at_fermi_level_percent": -66, "with_spin_orbit": {"sizes_of_spin_moments_μB": {"Ni": {"from": 0.29, "to": 0.96}}, "net_spin_moment_μB_per_formula_unit": 8.81}, "without_it_on_the_same_k_points": {"sizes_of_spin_moments_μB": {"Ni": {"from": 0.3, "to": 0.97}}, "net_spin_moment_μB_per_formula_unit": 8.86}, "list_of_orders": [{"order": "parallel spins", "energy_meV_per_magnetic_atom": 0}, {"order": "spins opposed in all of the Ni3–Ni3 pairs at 4.16 Å", "energy_meV_per_magnetic_atom": 11.1}, {"order": "no moments", "energy_meV_per_magnetic_atom": 83}]}, "ground_state": {"method": "r²SCAN", "program": "dft", "energy_above_hull_meV_per_atom": 82}, "notes_on_the_results": {"notes": ["By their coarse meshes of k-points, the list's energies can be several meV off.", "The polarisation is averaged over about 0.1 eV, and is negative since it favours the minority spin.", "This is the lowest state found from 14 collinear starts. The list's distances and energies, per magnetic atom, are from rougher runs with fewer k-points, on the structure relaxed from parallel spins. With the two compared states relaxed and with the full k-points, the best other state lies 11.3 meV per magnetic atom higher. The atoms that count as magnetic here are 6/7 of the Ni."]}}